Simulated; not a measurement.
{"material": "amorphous Zn₇₀Si₃₀ oxide", "nominal_atomic_percent": {"O": 56.52, "Si": 13.04, "Zn": 30.43}, "how_its_cells_were_made": "The learned potential PET-MAD-S 1.6 cooled 6 melts of about 100 atoms (starting temperature 3200 to 3800 K) at 71 to 84 K/ps, with its pressure corrected to DFT's, to 45% of their starting temperature, and then to 300 K in a few ps. VASP, in r²SCAN+rVV10 without spin, then relaxed each glass's atoms and volume at 0 K. Springs kept the hot anions from pairing. So fast a quench leaves more disorder than a real glass has, and the composition may really crystallise or unmix.", "cells": 6, "density": {"method": "The volume that VASP's r²SCAN+rVV10 gave after the learned potential's quench.", "known_error": "It was 4% from the measured density (root mean square) in 45 oxide glasses and dense films.", "g_per_cm3": 4.35}, "thermal_conductivity": {"method": "Calculated by the harmonic theory of Allen and Feldman, in r²SCAN+rVV10 without spin, by our plane-wave PAW DFT code. That relaxed each cell's atoms again at its volume, to 0.003 eV/Å, and found its force constants by perturbation theory, at 500 eV and Γ. They were interpolated to 4×4×4 wavevectors, with the long-ranged forces of the Born charges. A mode's diffusivity sums its couplings to the others by the heat flux, and we gave that sum's delta function a Gaussian's standard deviation of 1.1 to 1.2 meV, which is four spacings of the lower half of the modes. The modes have Bose–Einstein statistics, and the structure is frozen at every temperature. Anharmonicity, the long free paths of sound waves, any electrons' heat and a film's interfaces are left out.", "known_error": "It usually reads low, and it failed its check on films. For about 55 bulk oxide glasses at room temperature, it gave a median 0.8 of the measured value, and 0.65 to 1.1 for eight in ten. About a quarter of those were measured as diffusivities, which we multiplied by our own heat capacities. For 19 oxide and nitride films the median was 0.8 too, but that range was 0.5 to 1.6, and it predicted the changes between one laboratory's films no better than assuming none. In–Zn and In–Ga–Zn oxides read 0.45 to 0.75, and no oxide of Hf or Zr could be checked. Other temperatures are nearly unchecked, and the cold values can be much lower still, as Si₃N₄'s was at 100 K.", "numerical_tests": "In tests on three to fourteen oxide cells each, other k-points, a higher cutoff or HSE06 moved the value at 300 K by under 2%. Twice the atoms moved Al₂O₃'s by 2%, and SiO₂'s by −1 ± 8%. VASP's force constants, with our own sum, agreed within 3% in two cells.", "cautions": ["Some of these results are doubtful; see the notes after them."], "at_300_k_w_per_m_k": 0.657, "its_standard_error_over_the_cells": 0.01, "by_cell_at_300_k_w_per_m_k": {"1": 0.648, "2": 0.644, "3": 0.663, "4": 0.698, "5": 0.669, "6": 0.619}, "thermal_diffusivity_at_300_k_mm2_per_s": 0.274, "by_temperature_w_per_m_k": {"100 K": 0.402, "150 K": 0.508, "200 K": 0.576, "250 K": 0.623, "300 K": 0.657, "400 K": 0.701, "500 K": 0.727, "600 K": 0.744}, "notes_on_the_results": {"cautions": ["In cell 1, some interpolated modes away from Γ are imaginary, and are left out."]}}, "minimum_thermal_conductivity": {"method": "Cahill and Pohl's formula, for comparison, with the speeds of sound from Voigt's averages of VASP's r²SCAN+rVV10 elastic constants. For those a learned potential proposed how the ions follow a strain.", "known_error": "For about 75 oxides and nitrides, the value at 300 K was a median 1.0 times the measured one, and 0.7 to 1.6 for eight in ten. Such cells' Young's moduli average about a fifth under the measured ones, so the speeds are probably a tenth low.", "longitudinal_and_transverse_speeds_km_per_s": [5.18, 2.67], "at_300_k_w_per_m_k": 0.97, "at_high_temperature_w_per_m_k": 1.1}, "thermodynamics": {"method": "Our harmonic sums over the same r²SCAN+rVV10 modes of our DFT code, at constant volume.", "known_error": "They weren't checked against measurements. They leave out anharmonicity, expansion, the glass transition and the configurational entropy.", "heat_capacity_j_per_g_k": {"100 K": 0.25, "150 K": 0.356, "200 K": 0.438, "250 K": 0.502, "300 K": 0.551, "400 K": 0.619, "500 K": 0.661, "600 K": 0.688}, "vibrational_entropy_at_300_k_j_per_k_and_mole_of_atoms": 20.1, "zero_point_energy_mev_per_atom": 75.6}, "vibrations": {"method": "Our sums over the same harmonic r²SCAN+rVV10 modes and Allen–Feldman diffusivities of our DFT code, with the cells pooled. A participation ratio is 1 where all atoms share a mode's energy equally.", "known_error": "They weren't checked against measurements. In four cells of various glasses, VASP's wavenumbers agreed within about 5 cm⁻¹ (root mean square). So small a cell describes the lowest band poorly, and overstates a localised mode's participation ratio.", "columns": ["per cent of the modes", "their mean diffusivity in mm²/s", "per cent of the conductivity at 300 K", "their mean participation ratio at Γ", "per cent of the infrared intensity at Γ, by the Born charges of every cell"], "by_wavenumber_per_cm": {"0 to 100": [11.2, 0.486, 27.3, 0.27, 1.1], "100 to 200": [20.3, 0.367, 36.3, 0.35, 4.0], "200 to 300": [13.9, 0.242, 15.2, 0.37, 7.4], "300 to 400": [10.9, 0.162, 7.1, 0.29, 7.5], "400 to 500": [11.0, 0.15, 5.7, 0.25, 12.8], "500 to 600": [10.9, 0.16, 5.2, 0.22, 12.4], "600 to 700": [5.2, 0.077, 1.0, 0.11, 4.8], "700 to 800": [2.0, 0.036, 0.1, 0.06, 2.9], "800 to 900": [4.3, 0.077, 0.5, 0.09, 13.6], "900 to 1000": [6.5, 0.15, 1.1, 0.14, 20.4], "1000 to 1100": [3.1, 0.157, 0.4, 0.08, 10.5], "1100 to 1200": [0.7, 0.075, 0.0, 0.02, 2.6]}}, "dielectric_response": {"method": "Perturbation theory in r²SCAN+rVV10 by our DFT code, on a shifted 2×2×2 mesh, with the ions' part from the harmonic modes at Γ. One soft mode can dominate that part in a cell, so these are medians over every cell.", "known_error": "These weren't themselves checked against measurements. In 356 oxide cells both constants were a median 2% above those of a method in VASP, whose static constant erred by about 25% against measured oxides. That one was 1.6 to 1.8 times too high for five of nine films with much La or Zr, and only 0.4 to 0.6 of the four highest measured constants, those of Nb₂O₅, SrTa₂O₆, LaLuO₃ and a bismuth borate.", "electronic_dielectric_constant": 3.2, "static_dielectric_constant": 9.53, "mean_born_charges_e": {"O": -1.85, "Si": 3.19, "Zn": 2.07}}, "run_times": ["r²SCAN+rVV10 relaxation, perturbation theory with a field and Allen–Feldman sums in our DFT code, 6 runs (99 to 101 atoms): 453 to 691 s each on 16 vCPUs (AMD EPYC)."]}